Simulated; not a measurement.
{"formula": "YCu8Al4", "space_group": "I4/mmm", "property": "relaxed structure and formation energy", "method": {"name": "r²SCAN", "program": "dft", "known_error": "On alloys and other crystals with few anions or none in our tests, it missed measured formation enthalpies by 0.05 eV per atom and volumes by 1.5% on average. Its competing phases and elements may have used any of our builds. Put on one zero, their energies agreed within 0.13 meV per atom in nine of ten, but about one magnetic run in fifty ended in another state."}, "notes": ["A learned potential took the relaxation's first steps, and DFT finished it. No distortion of lower symmetry was looked for, except any that an order of spins or orbitals brings, so the crystal may be unstable against one.", "The hull is built from a list of measured and predicted phases of these elements, in the same method. Most of those were relaxed by a learned potential and then loosely by DFT, which in a few left the potential's cell as it was.", "In our tests the cohesive energies of 22 transition metals missed by 0.4 eV per atom on average, and a compound carries its elements' errors in proportion.", "The states at the Fermi level are averaged over about 0.1 eV.", "A label such as Cu1 counts that element's sites, in the structure's order.", "The formation energy is relative to hcp Y (ferromagnetic in r²SCAN, unlike the real metal; the moments lower that metal by about 40 meV per Y atom), fcc Cu and fcc Al.", "Our list of phases has no other structure of this formula, so none was compared."], "structure": {"cell": {"a": 8.467, "c": 5.048}, "sites": [["Y", "2a", 0, 0, 0], ["Cu", "8i", 0.3526, 0, 0], ["Cu", "8j", 0.2808, 0.5, 0], ["Al", "8f", 0.25, 0.25, 0.25]], "relaxed_in": "r²SCAN", "before_relaxation": {"source": "a calculated one from the Alexandria database", "space_group": "I4/mmm", "cell": {"a": 8.558, "c": 5.078}, "sites": [["Y", "2a", 0, 0, 0], ["Cu", "8i", 0.3517, 0, 0], ["Cu", "8j", 0.2813, 0.5, 0], ["Al", "8f", 0.25, 0.25, 0.25]]}}, "values": {"formation_energy_eV_per_atom": -0.256, "energy_above_hull_meV_per_atom": 72, "cohesive_energy_eV_per_atom": 4.07, "band_gap_eV": 0.0, "states_at_fermi_level_per_eV_per_atom": 0.36, "unenhanced_sommerfeld_coefficient_mJ_per_K2_per_mol_of_atoms": 0.85, "density_g_per_cm3": 6.47, "volume_Å3_per_atom": 13.92, "magnetic_order": "none", "dimensions_of_bonding": 3, "is_polar": false, "nearest_neighbours_Å": {"Cu–Al": 2.48, "Cu–Cu": 2.5, "Y–Cu": 2.99}, "neighbours": {"Y": "12 Cu (4 at 2.99 and 8 at 3.13 Å) and 8 Al at 3.25 Å", "Cu1": "9 Cu at 2.50 to 3.08 Å, 4 Al at 2.61 Å and 1 Y at 2.99 Å", "Cu2": "4 Al at 2.48 Å, 6 Cu (2 at 2.62, 2 at 2.68 and 2 at 2.77 Å) and 2 Y at 3.13 Å [distorted icosahedron]", "Al": "8 Cu (4 at 2.48 and 4 at 2.61 Å), 2 Al at 2.52 Å and 2 Y at 3.25 Å [icosahedron]"}, "lowest_mixture_of_other_formulas": [{"formula": "YCu6Al5", "space_group": "Fddd", "share_of_atoms": 0.489, "formation_energy_eV_per_atom": -0.411, "structure_is_by_analogy": true}, {"formula": "Cu10Al3", "space_group": "P6_3/m", "share_of_atoms": 0.294, "formation_energy_eV_per_atom": -0.188, "structure_is_by_analogy": true}, {"formula": "YCu4Al", "space_group": "Cmmm", "share_of_atoms": 0.217, "formation_energy_eV_per_atom": -0.332, "structure_is_by_analogy": true}], "energy_above_that_mixture_meV_per_atom": 72}, "notes_on_the_results": {"notes": ["No lower state came from starting with parallel spins."]}, "run_times": {"relaxation_and_ground_state": ["The learned potential PET-MAD, first guess at the structure, which DFT may not use (13 atoms): 11 s on 4 vCPUs (AMD EPYC).", "r²SCAN single point, 5 runs (13 atoms): from 12 s (180 k-points, light settings) to 29 s (500 k-points) on 4 vCPUs (Intel Xeon), summing to 1.7 min.", "r²SCAN relaxation, 2 runs (13 atoms): 8 s (256 k-points, 5 steps) and 11 s (500 k-points, 6 steps) on 16 vCPUs.", "r²SCAN single point with band energies (13 atoms, 256 k-points, bands at 140 k-points): 14 s on 16 vCPUs (Intel Xeon).", "Together these used 16 vCPU-minutes."]}}